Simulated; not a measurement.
{"formula": "Ca2SnN2", "space_group": "Cmce", "property": "relaxed structure and formation energy", "method": {"name": "r²SCAN", "program": "dft", "known_error": "On compounds other than oxides and halides in our tests, it missed measured formation enthalpies by 0.06 eV per atom and volumes by 1.6% on average. Its competing phases and elements may have used any of our builds. Put on one zero, their energies agreed within 0.13 meV per atom in nine of ten, but about one magnetic run in fifty ended in another state."}, "notes": ["A learned potential took the relaxation's first steps, and DFT finished it. No distortion of lower symmetry was looked for, except any that an order of spins or orbitals brings, so the crystal may be unstable against one.", "The values with spin–orbit coupling rest on a further run, with no atom moved. All the others leave it out.", "The hull is built from a list of measured and predicted phases of these elements, in the same method. Most of those were relaxed by a learned potential and then loosely by DFT, which in a few left the potential's cell as it was.", "A label such as Ca1 counts that element's sites, in the structure's order.", "The formation energy is relative to fcc Ca, grey Sn and N₂ molecules.", "The relaxed crystal is itself among the listed phases, one from the Materials Project."], "caution": "Some of these results are doubtful; see the notes after them.", "values": {"formation_energy_eV_per_atom": -0.824, "energy_above_hull_meV_per_atom": 0, "cohesive_energy_eV_per_atom": 4.23, "band_gap_eV": 0.0, "states_at_fermi_level_per_eV_per_atom": 0.04, "unenhanced_sommerfeld_coefficient_mJ_per_K2_per_mol_of_atoms": 0.1, "density_g_per_cm3": 4.4, "volume_Å3_per_atom": 17.12, "magnetic_order": "none", "formation_energy_with_spin_orbit_eV_per_atom": -0.823, "band_gap_with_spin_orbit_eV": 0.0, "states_at_fermi_level_with_spin_orbit_per_eV_per_atom": 0.04, "dimensions_of_bonding": 3, "is_polar": false, "nearest_neighbours_Å": {"Sn–N": 2.06, "Ca–N": 2.41}, "neighbours": {"Ca1": "5 N at 2.41 to 2.67 Å", "Ca2": "5 N at 2.41 to 2.60 Å [CaN₅ square pyramid]", "Sn": "2 N at 2.06 and 2.09 Å (110° apart) and 2 Sn at 2.98 Å", "N1": "1 Sn at 2.09 Å and 5 Ca at 2.41 to 2.67 Å", "N2": "1 Sn at 2.06 Å and 5 Ca at 2.41 to 2.60 Å"}, "shortest_distances_of_other_pairs_Å": {"Ca–Sn": 3.02, "Ca–Ca": 3.29}, "lowest_mixture_of_other_formulas": [{"formula": "Ca4SnN4", "space_group": "P-1", "share_of_atoms": 0.72, "formation_energy_eV_per_atom": -0.89, "structure_is_from": "the Materials Project"}, {"formula": "CaSnN2", "space_group": "R-3m", "share_of_atoms": 0.16, "formation_energy_eV_per_atom": -0.604, "structure_is_from": "Alexandria"}, {"formula": "CaSn2", "space_group": "R-3m", "share_of_atoms": 0.12, "formation_energy_eV_per_atom": -0.548, "structure_is_by_analogy": true}], "energy_above_that_mixture_meV_per_atom": -21}, "structure": {"cell": {"a": 5.084, "b": 11.193, "c": 12.035}, "sites": [["Ca", "8f", 0, 0.0393, 0.1379], ["Ca", "8f", 0, 0.1381, 0.5462], ["Sn", "8f", 0, 0.243, 0.3146], ["N", "8f", 0, 0.062, 0.3589], ["N", "8f", 0, 0.1518, 0.9548]], "relaxed_in": "r²SCAN", "before_relaxation": {"source": "a calculated one from the Materials Project", "space_group": "Cmce", "cell": {"a": 5.13, "b": 11.278, "c": 12.13}, "sites": [["Ca", "8f", 0, 0.0393, 0.1376], ["Ca", "8f", 0, 0.1384, 0.5458], ["Sn", "8f", 0, 0.2429, 0.3144], ["N", "8f", 0, 0.0617, 0.3594], ["N", "8f", 0, 0.1512, 0.9547]]}}, "notes_on_the_results": {"notes": ["The states at the Fermi level are averaged over about 0.1 eV. Its bands overlap so little that this average may be what gives it most of them, so they and the Sommerfeld coefficient are only rough.", "Through its 5 N, each Ca shares edges with 7 Ca, and corners with 6 Ca (Ca–N–Ca 95 to 178°). That count leaves out Sn.", "Learned potentials relaxed some other structures of this formula and put them higher, and DFT didn't calculate them. The nearest is in space group C2, and is estimated to lie about 140 meV per atom higher.", "No moments survive from a start with parallel spins.", "Any gap is under 0.05 eV, as the valence and conduction bands touch or nearly do.", "With spin–orbit coupling it has no gap, as the valence and conduction bands touch. Without it there is none, as they touch.", "Its bands, in r²SCAN, touch or overlap only slightly, and that functional can close a real gap."]}, "run_times": {"relaxation_and_ground_state": ["r²SCAN single point, 4 runs (20 atoms): from 11 s (30 k-points, light settings) to 27 s (144 k-points) on 4 vCPUs, summing to 80 s.", "r²SCAN relaxation (20 atoms, 144 k-points, 6 steps): 51 s on 4 vCPUs (AMD EPYC).", "r²SCAN single point with band energies, 3 runs (20 atoms, 80 k-points): from 23 s (bands at 54 k-points) to 83 s (bands at 60 k-points) on 4 vCPUs (Intel Xeon), summing to 2.3 min.", "r²SCAN single point with band energies (20 atoms, 80 k-points, bands at 429 k-points): 35 s on 16 vCPUs (AMD EPYC).", "r²SCAN single point with density of states (20 atoms, 81 k-points, 648-point k-mesh for the density of states): 12 s on 16 vCPUs (AMD EPYC).", "r²SCAN+SOC single point with density of states (20 atoms, 81 k-points, 648-point k-mesh for the density of states): 16 s on one H100 GPU.", "r²SCAN+SOC single point with band energies (20 atoms, 81 k-points, bands at 12 k-points): 24 s on 16 vCPUs (AMD EPYC).", "Together these used 37 vCPU-minutes and 16 s of an H100."]}}